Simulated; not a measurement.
{"formula": "Nb2O5", "space_group": "C2", "property": "Pockels effect", "method": {"name": "r²SCAN perturbation theory for χ⁽²⁾, the Raman tensors, the Born charges and the vibrations at Γ, in a clamped cell at 0 K and at low optical frequency", "program": "The DFT code, with our own scripts for combining those by Veithen, Gonze and Ghosez's formula", "known_error": "In our tests of χ⁽²⁾, from which the electrons' part follows, on 17 crystals with gaps over 1.5 eV in r²SCAN, a main entry was typically 15% from the one measured with infrared light and at worst 3 times it, in NaNO₂, and small entries were far rougher."}, "notes": ["The electrons' response keeps r²SCAN's own gap, which is about 2.3 eV on its k-mesh, though a mesh can miss the band edges. The electrons' part of r doesn't rest on the vibrations, and is given for its own best directions.", "Here x lies along a, and z is normal to a and b.", "The remaining notes are on the crystal's structure and ground state.", "The gap in r²SCAN is typically 20 to 30% too narrow, by our tests."], "caution": "The crystal's structure or ground state is in some doubt; see the notes after the results.", "values": {"largest_r_pm_per_V": null, "largest_n3r_pm_per_V": null, "largest_n3r_over_the_permittivity_along_the_field_pm_per_V": null, "largest_electrons_part_pm_per_V": 1.26, "refractive_indices_for_light_polarised": {"along b": 2.319, "at θ = 74° from z and φ = 180° from x": 2.431, "at θ = 16° from z and φ = 0° from x": 2.732}}, "measured": ["Measured on Nb2O5 (B, C2/c): refractive index 2.64 (at 632.8 nm)."], "structure": {"cell": {"a": 6.089, "b": 5.152, "c": 5.763, "beta": 118.44}, "sites": [["Nb", "4c", 0.1908, 0, 0.7944], ["O", "2a", 0, 0.2421, 0], ["O", "4c", 0.0765, 0.6739, 0.8529], ["O", "4c", 0.1758, 0.0224, 0.4633]], "relaxed_in": "r²SCAN", "starting_structure": "a calculated one from the Materials Project"}, "ground_state": {"method": "r²SCAN", "program": "dft", "energy_above_hull_meV_per_atom": 354, "magnetic_order": "none"}, "notes_on_the_results": {"notes": ["No r is given. A polar vibration, at 17i cm⁻¹, is too near zero to tell whether the crystal would distort, since for such a vibration a real frequency under 35 cm⁻¹ can't be told from an imaginary one. That vibration's kinetic energy is 71% O and 29% Nb.", "The remaining notes are on the crystal's structure and ground state.", "The crystal lies 354 meV per atom above another structure of this formula, a measured one (COD 1528678) in space group C2/c."]}, "run_times": {"this_property": ["r²SCAN DFPT Raman tensors and χ⁽²⁾ with their ground state (7 atoms, 144 k-points, further k-points of its own for the field's response): 32 s on 16 vCPUs (AMD EPYC).", "r²SCAN DFPT Γ-point phonons, permittivity and Born charges with their ground state (7 atoms, 192 k-points, further k-points of its own for the field's response): 3.1 min on 4 vCPUs (AMD EPYC 7571).", "r²SCAN DFPT Γ-point phonons with their ground state (7 atoms, 720 k-points): 5 s on one H100 GPU.", "Together these used 21 vCPU-minutes and 5 s of an H100."]}}